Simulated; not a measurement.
{"formula": "BiScO3", "space_group": "C2/m", "property": "surface energy and band edges", "of": {"face": "(1 0 0)", "termination": "O, with Bi at 0.78 Å beneath it as cut"}, "method": {"name": "r²SCAN on a slab, with HSE06 for the band edges that are marked so", "program": "dft", "known_error": "In our tests on ten faces, ionisation energies were on average 0.4 eV off in HSE06 and 0.8 in r²SCAN, and up to 1.1 and 1.7 too low (MgO), and seven faces' affinities 0.3 and 0.4 eV off on average, and up to 0.9 and 1.2; the surface energy is untested."}, "notes": ["The cut breaks 7.7 Sc–O (2.11 Å) bonds per nm², for the two new faces together.", "The slab is bare and stoichiometric. A learned potential (PET-OMat) chose its cut and starting positions, from which r²SCAN relaxed it, with its middle held. A reconstruction may have been missed.", "The remaining notes are on the crystal's structure and ground state.", "With spin–orbit coupling a gap in r²SCAN is usually too narrow, so it needn't be nearer the real one than the gap without."], "structure": {"cell": {"a": 11.039, "b": 3.971, "c": 6.573, "beta": 97.07}, "sites": [["Bi", "4i", 0.124, 0, 0.3504], ["Sc", "4i", 0.3658, 0, 0.0815], ["O", "4i", 0.1651, 0, 0.0093], ["O", "4i", 0.3167, 0, 0.3782], ["O", "4i", 0.4475, 0, 0.8021]], "relaxed_in": "r²SCAN", "starting_structure": "a calculated one from the Alexandria database", "slab": {"atoms": 40, "thickness_A": 21.9, "surface_cell": {"a": 3.97, "b": 6.57, "gamma": 90.0}}}, "values": {"surface_energy_J_per_m2": 0.62, "ionisation_energy_eV": 5.18, "electron_affinity_eV": 2.47, "ionisation_energy_hse06_eV": 5.55, "electron_affinity_hse06_eV": 2.24, "gap_at_face_eV": 2.7, "tensile_surface_stress_averaged_over_directions_N_per_m": 0.0, "outer_atoms_move_out_from_slab_middle_A": {"O": -0.13}}, "ground_state": {"method": "r²SCAN", "program": "dft", "energy_above_hull_meV_per_atom": 38, "magnetic_order": "none"}, "notes_on_the_results": {"notes": ["The values leave out spin–orbit coupling, which takes the crystal's gap from 2.70 to 2.48 eV, and can move both band edges.", "The remaining notes are on the crystal's structure and ground state.", "Another structure of this formula, one from the Materials Project in space group C2/c, lies 13 meV per atom below the crystal.", "Without spin–orbit coupling, a wide gap in r²SCAN of an oxide of Bi is typically within about 10% of the measured edge of absorption."]}, "run_times": {"this_property": ["The learned potential PET-OMat, first guess at the structure, which DFT may not use (10 atoms): 10 s on 4 vCPUs (AMD EPYC).", "The learned potential PET-OMat, screening and relaxations of candidate slabs, 4 runs (at most 128 atoms): from 39 s (1 face) to 7.6 min (16 faces) on 16 vCPUs (AMD EPYC), summing to 11 min.", "r²SCAN relaxation in a fixed cell, 6 runs (cell with vacuum): from 14 s (30 atoms, 15 k-points, 6 steps) to 42 s (90 atoms, 6 k-points, 7 steps) on 16 vCPUs, summing to 2.1 min.", "r²SCAN single point, 6 runs: from 14 s (10 atoms, 144 k-points) to 33 s (30 atoms, 8 k-points, cell with vacuum) on 4 vCPUs (Intel Xeon), summing to 2.2 min.", "r²SCAN single point, 6 runs (cell with vacuum): from 8 s (30 atoms, 24 k-points) to 26 s (90 atoms, 8 k-points) on 16 vCPUs, summing to 93 s.", "r²SCAN single point with band energies, 3 runs (cell with vacuum): from 19 s (40 atoms, 24 k-points, bands at 26 k-points) to 58 s (90 atoms, 8 k-points, bands at 17 k-points) on 16 vCPUs (AMD EPYC), summing to 1.8 min.", "r²SCAN single point with band energies, 2 runs (10 atoms, bands at 1 k-point): 6 s (72 k-points) and 6 s (48 k-points) on 4 vCPUs (AMD EPYC).", "HSE06 single point with band energies (10 atoms, 72 k-points, bands at 6 k-points): 14 s on 16 vCPUs (AMD EPYC).", "HSE06 single point, 3 runs (cell with vacuum): from 26 s (30 atoms, 8 k-points) to 64 s (60 atoms, 4 k-points) on 16 vCPUs, summing to 2.0 min.", "Together these used 5.1 vCPU-hours.", "These runs were for 3 cuts of its faces together."]}}